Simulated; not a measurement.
{"formula": "Tl2Sm2NpS6", "space_group": "C2/m", "property": "effective masses", "method": {"name": "r²SCAN+rVV10 without spin–orbit coupling or phonons, as the bare bands' conductivity masses, averaged over each edge's carriers at 300 K", "program": "Our DFT code and BoltzTraP2 26.3.1", "known_error": "We have no test on magnets or on bands as narrow as its electrons', whose masses depend strongly on the functional, and whose real carriers often hop as small polarons."}, "notes": ["A carrier's mass is the harmonic mean over directions.", "The distance to the next band is the least at one k-point, among the states within 0.1 eV of the edge.", "The masses are averaged over magnetic domains.", "Real 4f levels, which are left out, can lie within the gap, and then take the place of a band edge.", "The moments are held in their order, which a real crystal may have lost at 300 K. Another order, even of nearly the same energy, can halve or double a heavy mass.", "In reality an actinide's 5f bands are much changed by spin–orbit coupling and by correlation, which are left out, so the figures for any edge that is made of them are only a rough guide.", "The remaining notes are on the crystal's structure and ground state.", "Sm is calculated as trivalent, with its 4f electrons held in the core, so their moment and levels are left out. Its PAW file is pslibrary's, regenerated with an added f projector that was set by agreement with VASP.", "Sm's empty 4f level may really lie below the conduction band, and narrow the gap.", "A partly filled 5f shell has several states in r²SCAN, and a calculation can end in one that is up to 0.1 eV per atom above the lowest, with another gap and another ranking of the magnetic orders.", "The ground state's moments on neptunium are the spins alone, without the orbital moments that spin–orbit coupling brings. The real moments on neptunium, and their order, may be quite different, or they may vanish.", "r²SCAN puts the filled 5f levels of neptunium too high and the empty ones too low, so the real gap may be much wider than r²SCAN's.", "With spin–orbit coupling a gap in r²SCAN+rVV10 is usually too narrow, so it needn't be nearer the real one than the gap without.", "The ground state's values with spin–orbit coupling are our DFT code's without it, plus the changes that VASP finds in r²SCAN, since our DFT code can't add it with our PAW files that hold 4f electrons in the core.", "r²SCAN+rVV10 can choose the wrong magnetic order, or give one to a crystal that really has none."], "caution": "The crystal's structure or ground state is in some doubt; see the notes after the results.", "values": {"electron_mass_mₑ": 4.2, "electron_masses_by_direction_mₑ": {"along a": 2.7, "along b": 3.2, "normal to the ab plane": 24}, "electron_density_of_states_mass_mₑ": 4.2, "effective_density_of_conduction_states_at_300_K_per_cm3": 2.2e+20, "distance_to_the_next_conduction_band_of_its_spin_eV": 0.0, "hole_mass_mₑ": 1.9, "hole_masses_by_direction_mₑ": {"at 7° from [10−1]": 1.1, "along b": 2.6, "at 13° from [101]": 3.1}, "hole_density_of_states_mass_mₑ": 2.6, "effective_density_of_valence_states_at_300_K_per_cm3": 1e+20, "distance_to_the_next_valence_band_of_its_spin_eV": 0.02}, "structure": {"cell": {"a": 7.025, "b": 12.147, "c": 7.786, "beta": 107.87}, "sites": [["Tl", "4g", 0, 0.1697, 0], ["Sm", "4h", 0, 0.3337, 0.5], ["Np", "2c", 0, 0, 0.5], ["S", "4i", 0.252, 0, 0.2988], ["S", "8j", 0.2282, 0.1622, 0.6992]], "relaxed_in": "r²SCAN+rVV10", "starting_structure": "a calculated one from the Alexandria database"}, "ground_state": {"method": "r²SCAN+rVV10", "program": "our DFT code", "energy_above_hull_meV_per_atom": 44, "magnetic_order_without_4f_moments": "antiferromagnetic"}, "notes_on_the_results": {"notes": ["The magnetic cell is twice as large as the crystal's primitive cell. That folds the bands, so the next band can be the same one, brought from another wavevector.", "The remaining notes are on the crystal's structure and ground state.", "The ground state's band edges weren't searched for again with spin–orbit coupling, so its gap with that may be too wide."]}, "run_times": {"this_property": ["Our DFT code, r²SCAN+rVV10 single point with band energies, 6 runs (22 atoms, 72 k-points, spin-polarised): from 3.0 min (bands at 46 k-points) to 24 min (bands at 294 k-points) on 16 vCPUs, summing to 47 min.", "BoltzTraP2, band interpolation and Boltzmann transport (22 atoms, 18 bands, 570 irreducible k-points): 5 s on 4 vCPUs (AMD EPYC).", "Together these used 13 vCPU-hours."]}}